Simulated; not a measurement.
{"material": "amorphous SiO₂/largely crystalline HfO₂ with an oxide layer of 50% Ga and 50% V", "family": "dipole layers between amorphous silica and largely crystalline hafnia", "design": {"dopant": "V", "codopant": "Ga", "share": 50}, "added_cations_1e14_per_cm2": {"Ga": 3.63, "V": 3.63}, "method": "Learned potentials made this structure. NEP89 quenched the two films, and PET-MAD relaxed them, and then, with every mass set to 25 u, melted the middle of the stack at 5000 K, held it at 3200 K for 4.5 ps, cooled it to 1400 K in 9 ps and then to 100 K, and relaxed it. r²SCAN at 500 eV (PAW, Γ point, dipole correction) then relaxed it for up to 12 steps, towards 0.12 eV/Å. Atoms tagged 0 stayed where the potentials put them, and those tagged 2 moved as one body. The undoped stacks' and crystalline oxides' values were calculated beforehand in the DFT code, with the same PAW files. A threshold shift is the vacuum step of a blank, which is the same stack with a layer of HfO₂, less this stack's.", "check_against_measurements": "This method missed its check: for six elements, differences between mean shifts were 0.32 V off, where 0.25 was allowed and predicting no change gives 0.44. That supports a large change's direction, and not its size. The other quantities are unchecked. No measured shift was compared for Ga. No measured shift was compared for V.", "limits": "There is no silicon channel, gate metal or fixed charge, and the layer was put at the interface by hand. The potentials have no explicit long-range electrostatics. PET-MAD's energies favour large dipoles more than r²SCAN's do, so it probably exaggerates differences between layers. The slab's free faces can set its gap. The melt's height is fixed by an assumed volume for each oxide, which the added thickness mostly repeats.", "note": "This is one small glass. Its step scatters from glass to glass by 0.6 to 1.2 V, depending on the layer, so only the mean of many is a prediction. A state's shares are as the DFT code divides it among the atoms, and another division would give other shares.", "zero_of_the_shifts": "The blank only adds HfO₂ to HfO₂, which should shift nothing, yet its vacuum step lies 0.26 ± 0.05 V from that of the stack with no layer, for an unknown cause. So the zero of these shifts is unsure by about that much, and those from the blank were mostly more negative than the measured ones. This layer's mean shift is negative from the blank and positive from the stack with no layer, so the calculation doesn't show which way it moves a threshold.", "threshold_shift_of_all_cells_V": {"mean": -0.063, "standard_error": 0.073, "cells": 124, "mean_from_the_stack_with_no_layer": 0.216}, "r2SCAN": {"vacuum_step_hafnia_less_silica_eV": -1.229, "slab_gap_eV": 1.963, "highest_filled_state_shares": {"O": 0.95, "Si": 0.0, "Hf": 0.05, "V": 0.0, "Ga": 0.0}, "lowest_empty_state_shares": {"O": 0.23, "Si": 0.01, "Hf": 0.01, "V": 0.74, "Ga": 0.0}, "threshold_shift_V": 0.495, "largest_force_left_eV_per_angstrom": 0.043, "dopants": {"Ga": {"effective_coordination_number": 4.23, "oxygen_bond_angstrom": 1.88, "share_of_its_oxygens_on_Si": 0.31, "share_of_its_oxygens_on_Hf": 0.75}, "V": {"effective_coordination_number": 3.68, "oxygen_bond_angstrom": 1.719, "share_of_its_oxygens_on_Si": 0.12, "share_of_its_oxygens_on_Hf": 0.75}}, "Si_O_Si_bridges": 42, "oxygens_on_one_Si": 12, "O_O_bonds": 0}, "structure_from_the_learned_potentials": {"cell_angstrom": [10.5, 10.5, 29.0], "elements": "O O Si O O O O O O O Si O O O Si Si O O Si Si O O Si Si O O Si O Si Si O Si Si Si Si Si O Si Si O Si O Si O O O O O Si O O O O O O Si O O O O O O O Si O O Si O O O O O O Hf Hf Hf O O O Hf O O O O O Hf O O O Hf Hf Hf O O O Hf O O O O O Hf O O O O O O O Hf O O O O Hf O Hf O O Hf Hf O O O Hf O O O O O Hf O Hf Hf Hf Hf O Hf O O O Hf O Hf V O O O Ga Ga V O O V O O O O O O O O V O O Ga O Ga", "tags": "101000101101001011110110100000111000111111111010111100001000001000010111221122212111221111121222212112122121221211111212211122222221111211122221111111111111111111111111", "positions_angstrom": [[8.468, 8.761, 9.886], [10.096, 2.97, 5.931], [1.399, 9.869, 11.124], [10.276, 7.886, 8.055], [8.275, 9.634, 7.411], [0.673, 5.413, 7.173], [8.628, 5.462, 9.951], [6.567, 9.819, 5.266], [0.655, 5.912, 9.476], [1.491, 0.765, 11.966], [7.968, 6.648, 6.28], [4.334, 5.106, 12.469], [10.433, 0.871, 7.476], [6.603, 4.826, 8.272], [5.564, 6.081, 12.024], [10.237, 1.318, 5.921], [9.96, 6.048, 13.285], [8.473, 0.99, 11.353], [7.648, 2.332, 11.696], [2.974, 5.068, 11.561], [8.426, 7.992, 5.424], [4.005, 1.368, 10.835], [5.153, 0.793, 11.838], [3.906, 7.888, 7.83], [2.979, 6.449, 10.686], [9.047, 0.356, 5.297], [1.273, 0.52, 8.307], [5.052, 3.951, 6.451], [8.095, 9.594, 5.798], [8.754, 8.41, 8.363], [8.483, 3.101, 12.927], [3.733, 7.889, 10.81], [3.314, 2.375, 9.763], [2.573, 0.771, 5.767], [4.541, 2.48, 6.902], [5.128, 10.182, 5.932], [2.753, 9.034, 11.39], [1.073, 1.182, 13.487], [9.946, 9.219, 13.205], [6.796, 6.142, 13.035], [7.166, 4.763, 9.772], [4.987, 7.6, 11.799], [3.916, 0.683, 14.67], [2.992, 3.78, 10.555], [1.711, 5.137, 12.624], [2.347, 10.496, 7.203], [6.175, 1.987, 12.29], [4.578, 6.407, 7.682], [10.025, 4.711, 9.577], [10.461, 3.754, 10.785], [6.06, 5.567, 10.594], [7.393, 3.275, 10.396], [7.896, 7.128, 7.849], [5.435, 1.147, 6.613], [3.135, 2.264, 6.106], [9.962, 4.317, 6.894], [8.346, 8.91, 12.924], [4.354, 2.448, 8.508], [2.32, 7.533, 7.592], [6.473, 6.124, 5.923], [8.878, 5.3, 6.17], [1.109, 0.936, 5.086], [4.14, 8.405, 9.333], [0.96, 6.769, 8.067], [9.624, 3.639, 8.34], [4.681, 8.892, 6.817], [5.628, 5.337, 7.074], [1.932, 1.819, 9.089], [3.78, 10.468, 5.008], [0.171, 9.03, 11.775], [2.373, 1.17, 14.432], [1.07, 9.992, 9.543], [5.693, 5.672, 21.982], [6.948, 2.17, 23.563], [10.285, 4.221, 12.627], [6.077, 2.156, 19.898], [8.416, 5.674, 22.168], [5.694, 2.171, 21.981], [5.656, 0.421, 23.938], [3.381, 3.917, 18.501], [5.654, 7.427, 23.938], [1.299, 7.708, 19.025], [1.079, 5.97, 15.388], [7.332, 2.377, 18.252], [0.401, 3.923, 23.93], [9.532, 7.422, 22.456], [6.864, 0.332, 20.064], [2.268, 3.5, 16.925], [7.687, 0.93, 15.994], [5.878, 9.134, 19.792], [8.944, 2.222, 14.947], [6.95, 9.169, 23.563], [4.874, 1.635, 15.512], [3.168, 2.173, 22.178], [5.696, 9.167, 21.98], [9.531, 3.922, 22.455], [0.402, 0.422, 23.93], [9.658, 7.415, 20.336], [8.418, 9.171, 22.17], [4.621, 3.868, 20.276], [0.164, 8.257, 14.293], [4.28, 7.425, 22.468], [10.14, 2.533, 18.295], [8.098, 7.42, 23.986], [2.843, 3.922, 23.99], [4.54, 5.628, 18.321], [5.655, 3.925, 23.938], [2.438, 2.358, 19.43], [8.095, 3.922, 23.982], [1.693, 9.171, 23.563], [8.072, 6.205, 15.556], [0.401, 7.422, 23.93], [8.195, 8.83, 15.675], [10.019, 3.892, 20.363], [5.998, 5.645, 19.811], [4.377, 0.538, 20.346], [0.561, 1.914, 19.912], [0.444, 5.666, 21.974], [7.3, 3.469, 15.765], [1.694, 5.67, 23.562], [6.95, 5.672, 23.563], [2.088, 5.33, 19.193], [9.34, 9.563, 18.035], [3.642, 9.791, 15.541], [9.531, 0.423, 22.457], [3.166, 9.175, 22.177], [2.842, 0.423, 23.992], [3.166, 5.674, 22.176], [0.441, 2.17, 21.976], [8.097, 0.421, 23.985], [4.282, 0.423, 22.469], [9.761, 0.448, 20.392], [7.367, 7.563, 14.269], [3.228, 7.219, 18.686], [10.475, 9.178, 19.649], [4.282, 3.925, 22.466], [6.864, 7.427, 19.702], [3.374, 0.565, 18.719], [2.759, 7.491, 13.968], [0.443, 9.168, 21.975], [8.414, 2.171, 22.169], [1.695, 2.172, 23.562], [2.84, 7.422, 23.991], [0.19, 5.807, 19.688], [1.001, 6.677, 13.998], [7.226, 3.983, 20.169], [3.354, 7.33, 16.594], [0.449, 2.664, 13.631], [7.759, 9.831, 11.112], [8.645, 3.585, 18.98], [8.147, 4.898, 16.589], [4.484, 0.261, 13.221], [7.018, 5.161, 17.781], [3.813, 8.084, 15.19], [9.469, 5.159, 18.142], [4.074, 9.164, 18.551], [10.456, 1.485, 15.896], [9.683, 3.941, 15.81], [1.478, 0.056, 19.154], [4.775, 2.11, 18.142], [10.193, 0.254, 13.731], [5.498, 7.87, 14.829], [8.03, 9.89, 16.956], [6.614, 9.54, 17.736], [5.978, 10.094, 11.16], [6.25, 2.112, 16.676], [4.375, 7.329, 20.341], [0.579, 2.985, 16.719]]}, "structure_after_r2SCAN": {"cell_angstrom": [10.5, 10.5, 29.0], "elements": "O O Si O O O O O O O Si O O O Si Si O O Si Si O O Si Si O O Si O Si Si O Si Si Si Si Si O Si Si O Si O Si O O O O O Si O O O O O O Si O O O O O O O Si O O Si O O O O O O Hf Hf Hf O O O Hf O O O O O Hf O O O Hf Hf Hf O O O Hf O O O O O Hf O O O O O O O Hf O O O O Hf O Hf O O Hf Hf O O O Hf O O O O O Hf O Hf Hf Hf Hf O Hf O O O Hf O Hf V O O O Ga Ga V O O V O O O O O O O O V O O Ga O Ga", "tags": "101000101101001011110110100000111000111111111010111100001000001000010111221122212111221111121222212112122121221211111212211122222221111211122221111111111111111111111111", "positions_angstrom": [[8.444, 8.742, 9.883], [10.096, 2.97, 5.931], [1.351, 9.827, 11.113], [10.276, 7.886, 8.055], [8.275, 9.634, 7.411], [0.673, 5.413, 7.173], [8.576, 5.432, 9.979], [6.567, 9.819, 5.266], [0.61, 5.906, 9.475], [1.404, 0.718, 11.956], [7.968, 6.648, 6.28], [4.238, 5.061, 12.448], [10.433, 0.871, 7.476], [6.603, 4.826, 8.272], [5.479, 6.009, 11.997], [10.237, 1.318, 5.921], [9.823, 5.983, 13.248], [8.371, 0.936, 11.272], [7.569, 2.27, 11.676], [2.878, 5.059, 11.54], [8.426, 7.992, 5.424], [3.944, 1.388, 10.832], [5.066, 0.754, 11.818], [3.906, 7.888, 7.83], [2.913, 6.449, 10.68], [9.047, 0.356, 5.297], [1.273, 0.52, 8.307], [5.052, 3.951, 6.451], [8.095, 9.594, 5.798], [8.754, 8.41, 8.363], [8.426, 2.982, 12.919], [3.697, 7.873, 10.812], [3.284, 2.389, 9.741], [2.573, 0.771, 5.767], [4.541, 2.48, 6.902], [5.128, 10.182, 5.932], [2.719, 9.02, 11.385], [0.952, 1.096, 13.479], [9.831, 9.157, 13.134], [6.737, 5.981, 12.975], [7.112, 4.748, 9.783], [4.935, 7.549, 11.816], [3.783, 0.529, 14.635], [2.92, 3.792, 10.511], [1.606, 5.114, 12.586], [2.347, 10.496, 7.203], [6.116, 1.907, 12.309], [4.578, 6.407, 7.682], [9.984, 4.706, 9.59], [10.394, 3.734, 10.801], [5.956, 5.543, 10.545], [7.3, 3.26, 10.42], [7.896, 7.128, 7.849], [5.435, 1.147, 6.613], [3.135, 2.264, 6.106], [9.962, 4.317, 6.894], [8.239, 8.826, 12.856], [4.354, 2.448, 8.508], [2.32, 7.533, 7.592], [6.473, 6.124, 5.923], [8.878, 5.3, 6.17], [1.109, 0.936, 5.086], [4.129, 8.387, 9.341], [0.96, 6.769, 8.067], [9.624, 3.639, 8.34], [4.681, 8.892, 6.817], [5.628, 5.337, 7.074], [1.909, 1.828, 9.07], [3.78, 10.468, 5.008], [0.132, 8.96, 11.747], [2.212, 0.924, 14.462], [1.061, 9.979, 9.529], [5.421, 5.442, 21.954], [6.676, 1.94, 23.535], [10.214, 4.136, 12.652], [5.806, 1.94, 19.875], [8.144, 5.444, 22.14], [5.422, 1.94, 21.953], [5.384, 0.191, 23.91], [3.136, 3.694, 18.487], [5.382, 7.196, 23.91], [1.054, 7.472, 19.001], [0.914, 5.913, 15.353], [7.066, 2.198, 18.225], [0.129, 3.692, 23.902], [9.26, 7.192, 22.428], [6.586, 0.121, 20.012], [2.027, 3.302, 16.911], [7.493, 0.752, 15.983], [5.601, 8.921, 19.762], [8.747, 2.052, 14.927], [6.678, 8.938, 23.535], [4.693, 1.522, 15.481], [2.896, 1.943, 22.149], [5.424, 8.937, 21.952], [9.259, 3.692, 22.427], [0.13, 0.191, 23.902], [9.41, 7.186, 20.308], [8.146, 8.941, 22.141], [4.356, 3.64, 20.257], [0.025, 8.211, 14.254], [4.008, 7.195, 22.44], [9.882, 2.302, 18.262], [7.826, 7.19, 23.958], [2.571, 3.692, 23.962], [4.297, 5.396, 18.293], [5.383, 3.694, 23.91], [2.169, 2.137, 19.406], [7.823, 3.692, 23.954], [1.421, 8.941, 23.535], [7.934, 6.046, 15.527], [0.129, 7.192, 23.902], [8.018, 8.676, 15.634], [9.758, 3.665, 20.336], [5.738, 5.433, 19.794], [4.106, 0.302, 20.325], [0.295, 1.68, 19.886], [0.172, 5.436, 21.946], [7.11, 3.3, 15.749], [1.422, 5.44, 23.534], [6.678, 5.442, 23.535], [1.852, 5.118, 19.177], [9.116, 9.356, 18.01], [3.632, 9.606, 15.476], [9.259, 0.193, 22.429], [2.894, 8.944, 22.149], [2.57, 0.192, 23.964], [2.895, 5.444, 22.148], [0.169, 1.94, 21.947], [7.825, 0.19, 23.957], [4.01, 0.193, 22.441], [9.492, 0.216, 20.364], [7.301, 7.394, 14.206], [2.987, 6.994, 18.636], [10.236, 8.948, 19.643], [4.011, 3.694, 22.438], [6.591, 7.214, 19.707], [3.101, 0.349, 18.705], [2.634, 7.396, 13.925], [0.171, 8.937, 21.947], [8.142, 1.941, 22.141], [1.423, 1.941, 23.534], [2.568, 7.192, 23.963], [-0.04, 5.59, 19.676], [0.856, 6.626, 13.961], [6.967, 3.775, 20.14], [3.246, 7.15, 16.544], [0.444, 2.611, 13.646], [7.649, 9.776, 11.082], [8.398, 3.372, 18.959], [7.94, 4.736, 16.567], [4.366, 0.204, 13.173], [6.792, 5.031, 17.729], [3.735, 7.894, 15.142], [9.227, 4.932, 18.118], [3.809, 8.953, 18.518], [10.258, 1.312, 15.846], [9.487, 3.777, 15.773], [1.225, -0.171, 19.169], [4.513, 1.883, 18.128], [10.029, 0.21, 13.634], [5.41, 7.63, 14.758], [7.81, 9.697, 16.942], [6.398, 9.298, 17.702], [5.869, 10.053, 11.117], [6.053, 1.941, 16.644], [4.096, 7.108, 20.304], [0.339, 2.813, 16.71]]}, "run_times": ["melt and quench of 2 cells with the learned potential PET-MAD, 64 runs (168 atoms): 2,579 to 6,578 s each on 4 vCPUs (AMD EPYC, Intel Xeon).", "r²SCAN relaxation, 128 runs (168 atoms): 126 to 1,663 s each on 16 vCPUs (AMD EPYC, Intel Xeon).", "HSE06 single point, 4 runs (168 atoms): 616 to 1,709 s each on 16 vCPUs (AMD EPYC, Intel Xeon)."]}